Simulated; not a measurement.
{"formula": "Y4Ru3Pt", "space_group": "Pmmm", "property": "Mössbauer parameters", "of": {"nucleus": "99Ru"}, "method": {"name": "r²SCAN", "program": "dft", "known_error": "In our tests its isomer shifts missed 11 measured ones by 0.06 mm/s on average, of a range of 1.9."}, "notes": ["The parameters are for atoms at rest. Velocities are for the γ ray of 89.4 keV. The coupling is eQVzz, for the excited level's tabulated quadrupole moment Q of +231 mb (Stone, IAEA, INDC(NDS)-0833, 2021). A site's number counts its element's sites in the structure's order.", "The isomer shift is against Ru metal, from the density at the nucleus by a straight line that is fitted to the measured shifts of 11 sites. Four of those are complex ions, which we calculated in salts of our own choice. We haven't compared this nucleus's calculated couplings with measured ones.", "Spin–orbit coupling is left out, which can move the gradients at and beside Pt. In our tests it moved some heavy elements' by next to nothing, and Bi's in Bi₂Se₃ by over half."], "structure": {"cell": {"a": 3.438, "b": 4.825, "c": 9.585}, "sites": [["Y", "1a", 0, 0, 0], ["Y", "1c", 0, 0, 0.5], ["Y", "2r", 0, 0.5, 0.244], ["Ru", "1f", 0.5, 0.5, 0], ["Ru", "2s", 0.5, 0, 0.2518], ["Pt", "1h", 0.5, 0.5, 0.5]], "relaxed_in": "r²SCAN", "starting_structure": "a guess, made by putting other elements into another crystal's structure, and relaxing or resizing it with learned potentials"}, "values": {"sites": {"Ru1": {"isomer_shift_mm_per_s": -0.2, "quadrupole_coupling_mm_per_s": -0.09, "Vzz_1e21_V_per_m2": -1.21, "asymmetry": 0.13, "Vzz_axis": "along b"}, "Ru2": {"isomer_shift_mm_per_s": -0.23, "quadrupole_coupling_mm_per_s": -0.12, "Vzz_1e21_V_per_m2": -1.51, "asymmetry": 0.44, "Vzz_axis": "along a"}}, "mean_isomer_shift_mm_per_s": -0.22}, "ground_state": {"method": "r²SCAN", "program": "dft", "energy_above_hull_meV_per_atom": 15, "magnetic_order": "none"}, "notes_on_the_results": {"notes": ["By Löwdin's projections, Ru1's d orbitals hold 7.56 electrons, and dxy + dx²−y² − (dxz + dyz)/2 − dz² is 0.00, with z along the axis of Vzz; Ru2's d orbitals hold 7.58 electrons, and dxy + dx²−y² − (dxz + dyz)/2 − dz² is −0.01, with z along the axis of Vzz. These counts move charge from anions to cations, so they compare only between sites with like neighbours, and to about 0.03 electron. A positive imbalance makes Vzz more positive, but uneven p orbitals, which aren't counted, often outweigh it."]}, "run_times": {"this_property": ["r²SCAN single point with electric field gradients, 2 runs (8 atoms): 23 s (1,170 k-points) and 37 s (2,448 k-points) on 16 vCPUs (Intel Xeon).", "r²SCAN single point (8 atoms, 560 k-points): 32 s on 4 vCPUs (Intel Xeon).", "Together these used 18 vCPU-minutes."]}}